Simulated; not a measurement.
{"formula": "LaSbS2Br2", "space_group": "P2_1/c", "property": "relaxed structure and ground state", "method": {"name": "optB86b-vdW", "program": "VASP 6.6.1", "in_general": "The crystal is relaxed with density functional theory in VASP, a plane-wave PAW code, using optB86b-vdW, a nonlocal van der Waals functional, with spin. DFT starts from a learned potential's guess (PET-MAD or PET-OMat) where that lies near the starting structure, and from the starting structure too where the guess goes far. A few collinear magnetic orders are tried wherever a moment survives, and the relaxation keeps the starting symmetry unless such an order lowers it. All this is at 0 K, for perfectly ordered crystals, without zero-point energy, spin–orbit coupling or a Hubbard U. VASP gives the energies, forces and stresses, and our own optimiser moves the atoms and the cell, with the stress corrected for the finite cutoff."}, "values": {"volume_Å3_per_atom": 27.79, "density_g_per_cm3": 4.83, "formation_energy_eV_per_atom": -1.384, "band_gap_eV": 2.05, "least_direct_gap_eV": 2.09, "magnetic_order": "none"}, "structure": {"cell": {"a": 8.779, "b": 9.197, "c": 17.071, "beta": 104.54}, "sites": [["La", "4e", 0.1114, 0.1272, 0.2345], ["La", "4e", 0.3776, 0.6186, 0.2569], ["Sb", "4e", 0.2282, 0.6543, 0.9468], ["Sb", "4e", 0.2349, 0.0486, 0.9607], ["S", "4e", 0.0271, 0.6506, 0.4497], ["S", "4e", 0.161, 0.6734, 0.7998], ["S", "4e", 0.1647, 0.0749, 0.8127], ["S", "4e", 0.428, 0.6484, 0.4475], ["Br", "4e", 0.0512, 0.6106, 0.1244], ["Br", "4e", 0.337, 0.5721, 0.6556], ["Br", "4e", 0.3415, 0.1837, 0.6639], ["Br", "4e", 0.4223, 0.1156, 0.37]], "relaxed_in": "optB86b-vdW", "starting_structure": "a measured one from the Crystallography Open Database", "before_relaxation": {"space_group": "P2_1/c", "cell": {"a": 8.785, "b": 9.236, "c": 17.372, "beta": 104.09}, "sites": [["La", "4e", 0.1139, 0.1351, 0.2366], ["La", "4e", 0.3776, 0.6301, 0.2555], ["Sb", "4e", 0.2269, 0.6602, 0.946], ["Sb", "4e", 0.2304, 0.0446, 0.9536], ["S", "4e", 0.027, 0.6493, 0.4481], ["S", "4e", 0.1606, 0.666, 0.804], ["S", "4e", 0.1632, 0.0655, 0.8117], ["S", "4e", 0.4266, 0.6484, 0.448], ["Br", "4e", 0.0549, 0.6247, 0.1274], ["Br", "4e", 0.3385, 0.5607, 0.6593], ["Br", "4e", 0.3421, 0.1756, 0.6652], ["Br", "4e", 0.4224, 0.1276, 0.3679]]}}, "measured": ["Measured at an unlisted temperature: a = 8.785 Å, b = 9.236 Å, c = 17.372 Å and β = 104.09° (Gout et al., Journal of Solid State Chemistry 158, 218, 2001; COD 1526152). The relaxed volume is 2.4% smaller. In the measured cell, the relaxed fractional coordinates put every atom within 0.15 Å of its measured place."], "notes_on_the_results": {"notes": ["Relaxed LaSbS₂Br₂: space group P2_1/c, 48 atoms in the primitive cell, 27.79 Å³ per atom, 4.83 g/cm³", "Neighbours: La1 has 5 S at 2.95 to 3.08 Å and 4 Br (2 at 3.10, 1 at 3.13 and 1 at 3.23 Å). La2 has 3 S (1 at 2.91, 1 at 2.92 and 1 at 3.18 Å) and 6 Br at 3.09 to 3.30 Å [LaS₃Br₆ tricapped trigonal prism]. Sb1 has 3 S (1 at 2.44, 1 at 2.52 and 1 at 2.53 Å) and 2 Br at 3.45 Å [SbS₃ trigonal pyramid; 2 more Br at 3.76 to 3.81 Å]. Sb2 has 5 S (3 at 2.46 to 2.56 and 2 at 3.12 to 3.21 Å) and 1 Br at 3.41 Å [SbS₃ trigonal pyramid; 2 more Br at 3.99 to 4.05 Å]. S1 has 3 Sb (1 at 2.53, 1 at 2.56 and 1 at 3.21 Å, the nearest two 91° apart) and 1 La at 3.08 Å. S2 and S3 have 1 Sb at 2.44 to 2.46 Å and 3 La at 2.91 to 3.03 Å. S4 has 3 Sb (1 at 2.52, 1 at 2.53 and 1 at 3.12 Å, the nearest two 92° apart) and 1 La at 3.18 Å. Br1 and Br4 have 2 La at 3.10 to 3.18 Å and 1 Sb at 3.45 Å. Br2 has 3 La (1 at 3.12, 1 at 3.23 and 1 at 3.30 Å) and 1 Sb at 3.41 Å. Br3 has 3 La (1 at 3.09, 1 at 3.13 and 1 at 3.18 Å). The shortest Sb–Sb distance is 3.63 Å.", "Formation energy: −1.384 eV per atom, from double hcp La (space group P6_3/mmc), rhombohedral Sb (space group R-3m), orthorhombic S₈ (space group Fddd) and solid Br₂ (space group Cmce).", "Magnetism: no moments survive from a start with parallel spins.", "Band gap (optB86b-vdW): 2.05 eV, indirect, from a point near k = (0.5, 0.25, 0) to a point near k = (0.27, 0, −0.56). At their nearest, the two edges' k-points lie 0.27 Å⁻¹ apart. The least direct gap is 2.09 eV, at a point near k = (0.36, 0.04, −0.57). Here k is in the reciprocal axes of the conventional cell."]}, "run_times": {"this_calculation": ["The learned potential PET-MAD, first guess at the structure, which DFT may not use (48 atoms): 16 s on 4 vCPUs (AMD EPYC).", "VASP, optB86b-vdW single point (48 atoms, 4 k-points, spin-polarised, light settings): 6.9 min on 32 vCPUs (AMD EPYC).", "The learned potential PET-OMat, finite-difference Hessian to precondition DFT's relaxation, 2 runs (48 atoms): 11 to 14 s each on 4 vCPUs (Intel Xeon).", "VASP, optB86b-vdW relaxation, 2 runs (48 atoms): 63 min (24 k-points, 3 steps) and 81 min (4 k-points, 8 steps) on 32 vCPUs (AMD EPYC).", "VASP, optB86b-vdW single point with band energies (48 atoms, 12 k-points, bands at 74 k-points): 97 min on 32 vCPUs (AMD EPYC).", "Together these used 132 vCPU-hours."]}}